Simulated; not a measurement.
{"formula": "CuUO4", "space_group": "P2_1/c", "property": "orbital make-up of the electronic states", "method": {"name": "r²SCAN+U (U = 3 eV on Cu), with Löwdin's projections of the states", "program": "our DFT code", "known_error": "In our tests on eleven compounds of Cr to Ni, VASP's U, which acts on other orbitals than our DFT code's, gave the d states 1 to 9 points more of the valence edge, in one made the lowest empty state another band's, and moved the d states' centre up by up to 0.4 eV and the anion's p down by up to 0.6 in the five where those were compared, while another choice of orbitals often changes a share by 10 to 60% of itself."}, "notes": ["Our DFT code projects the states on free atoms' orbitals, made orthogonal by Löwdin's method, and our own script averages over energy, so counts and shares are approximate.", "A shell's centre is the mean energy of the middle 80% of its filled states, over all its element's atoms, and its marks are the means around their 10% and 90% points. Its count includes its share of the bonds, so a formally empty shell has one too.", "What a shell has below the lowest energy that is counted, as in the 2s bands of N, O and F, is left out, so its count can be short.", "Energies are from the valence-band top, and states are counted down to −12 eV. A shell may have gaps between its marks, so its centre is a mean and needn't be a level. Weight in a distant band can pull a mark far out, and the centre too.", "The U lowers the filled states of the shell that it acts on and raises the empty ones, so these figures depend on its size.", "In reality the 5f states of U are much changed by spin–orbit coupling and by correlation, which are left out, so their figures are only a rough guide.", "The shares of the highest filled and the lowest empty state are means over any states that are degenerate with them. Those within 0.3 eV can differ, since a flatter band nearby can outweigh that state.", "The rest of the states lies in shells that aren't named, such as most elements' outer s, or in no orbital, as between the atoms. Most metals' empty p shells aren't projected on, so their neighbours' counts and shares take in part of that weight.", "The d shell of U is wide enough to take in part of the neighbours' states, so its weight in the filled states can be too high.", "The remaining notes are on the crystal's structure and ground state.", "In our tests on ten oxides and oxychlorides of divalent Cu, the gap in r²SCAN with a U missed measured ones by 0.4 eV on average, and was from 1.0 too narrow to 0.4 too wide.", "With spin–orbit coupling a gap in r²SCAN+U is usually too narrow, so it needn't be nearer the real one than the gap without.", "r²SCAN+U can choose the wrong magnetic order, or give one to a crystal that really has none."], "caution": "The crystal's structure or ground state is in some doubt; see the notes after the results.", "structure": {"cell": {"a": 5.473, "b": 4.975, "c": 6.228, "beta": 111.77}, "sites": [["Cu", "2a", 0, 0, 0], ["U", "2d", 0.5, 0, 0.5], ["O", "4e", 0.1861, 0.2039, 0.42], ["O", "4e", 0.3317, 0.6815, 0.6597]], "relaxed_in": "r²SCAN+U (U = 3 eV on Cu)", "starting_structure": "a calculated one from the Materials Project"}, "values": {"filled_shells": {"Cu 3d": {"electrons_per_atom": 9.1, "centre_eV": -3.39, "lower_mark_eV": -5.2, "upper_mark_eV": -1.4}, "U 6d": {"electrons_per_atom": 1.7, "centre_eV": -3.57, "lower_mark_eV": -5.2, "upper_mark_eV": -1.7}, "U 5f": {"electrons_per_atom": 2.5, "centre_eV": -2.12, "lower_mark_eV": -3.8, "upper_mark_eV": -0.7}, "O 2p": {"electrons_per_atom": 4.6, "centre_eV": -2.59, "lower_mark_eV": -4.8, "upper_mark_eV": -0.7}}, "shares_within_0.3_eV_of_the_valence_band_top_percent": {"O 2p": 64, "Cu 3d": 15, "U 5f": 14, "U 6d": 1, "the rest": 7}, "shares_within_0.3_eV_of_the_conduction_band_bottom_percent": {"U 5f": 77, "Cu 3d": 16, "O 2p": 4, "the rest": 2}, "shares_of_the_highest_filled_state_percent": {"O 2p": 58, "U 5f": 19, "Cu 3d": 14, "U 6d": 1, "the rest": 8}, "shares_of_the_lowest_empty_state_percent": {"U 5f": 44, "Cu 3d": 42, "O 2p": 11, "the rest": 4}}, "ground_state": {"method": "r²SCAN+U", "program": "our DFT code", "energy_above_hull_meV_per_atom": 6, "magnetic_order": "antiferromagnetic"}, "notes_on_the_results": {"notes": ["The remaining notes are on the crystal's structure and ground state.", "The electrons with a U may settle in several states, and this is the lowest that a search found in this cell."]}, "run_times": {"this_property": ["Our DFT code, r²SCAN+U single point with density of states (24 atoms, 80 k-points, 640-point k-mesh for the density of states, spin-polarised): 3.4 min on 16 vCPUs (AMD EPYC)."]}}